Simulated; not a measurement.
{"formula": "SrTiTeO6", "space_group": "P312", "property": "lattice thermal conductivity", "of": {"temperature_K": 600}, "method": {"name": "the phonons' Boltzmann equation with three-phonon, four-phonon and isotope scattering, and wave-like tunnelling between branches, on forces from r²SCAN", "program": "The DFT code, phono3py 4.13 and FourPhonon 1.3, with our own scripts for the force constants", "known_error": "In our test of r²SCAN near 300 K on 44 crystals that are bonded in three dimensions, it lay typically 13% above single crystals' measured values and 50% above polycrystals', and one in ten was off by a factor of 2."}, "notes": ["The crystal is taken as perfectly ordered, and any mixing of its elements on one kind of site, as in a solid solution, would usually lower the conductivity, and greatly if their masses differ widely.", "The conductivity is a mean over directions, for the perfect lattice as it is at 0 K, whether or not that survives to this temperature.", "The force constants were fitted to the forces in 158 randomly displaced supercells, with Born charges found by perturbation theory with r²SCAN.", "The strongest bonds set the cubic forces' share, which says little of a loosely held atom.", "The carriers' medians are weighted by the heat that each mode carries, and that of the free path needn't be the product of the other two. These medians follow whichever modes still carry the heat, so more scattering can raise them.", "Branches are counted from the lowest at each wavevector.", "The phonons' mesh has 1,089 wavevectors, and a listed mode's share of the heat is that of all its equivalent wavevectors together. The modes nearest Γ also stand for the longer waves that the mesh misses, so their shares, and those of the lowest frequencies, depend on the mesh.", "Tunnelling between branches is in the conductivity, and is left out of the shares of the heat and of the medians.", "Wavevectors q are in the reciprocal axes of the conventional cell.", "The values leave out spin–orbit coupling.", "The remaining notes are on the crystal's structure and ground state.", "In a wide-gap oxide of Ti, V, Nb, Ta, Mo or W, the gap in r²SCAN is typically 0 to 15% below the measured edge of absorption, by our tests."], "structure": {"cell": {"a": 5.198, "c": 5.355}, "sites": [["Sr", "1a", 0, 0, 0], ["Ti", "1d", "1/3", "2/3", 0.5], ["Te", "1f", "2/3", "1/3", 0.5], ["O", "6l", 0.3852, 0.006, 0.7019]], "relaxed_in": "r²SCAN", "starting_structure": "a calculated one, made by putting other elements into a structure from the Materials Project or the Crystallography Open Database and relaxing it with the learned potential PET-OMat"}, "values": {"conductivity_W_per_m_K": 3.0, "conductivity_by_axis_W_per_m_K": {"a": 3.5, "b": 3.5, "c": 2.0}, "isotopically_pure_conductivity_W_per_m_K": 3.0, "conductivity_in_100_nm_grains_W_per_m_K": 2.5, "conductivity_by_axis_within_one_100_nm_grain_W_per_m_K": {"a": 2.9, "b": 2.9, "c": 1.6}, "frequency_below_which_heat_is_carried_in_100_nm_grains_cm-1": {"50%": 73, "90%": 256}, "percent_of_heat_by_the_lowest_three_branches_in_100_nm_grains": 76, "lattice_thermal_diffusivity_mm2_per_s": 1.1, "isochoric_heat_capacity_MJ_per_m3_K": 2.73, "heat_carriers": {"median_free_path_nm": 12, "median_speed_km_per_s": 2.9, "median_lifetime_ps": 4.3, "percent_of_heat_capacity_that_carries_half_the_heat": 1.3}, "frequency_below_which_heat_is_carried_cm-1": {"50%": 68, "90%": 193}, "percent_of_heat_by_frequency_cm-1": {"0 to 50": 30, "50 to 100": 48, "100 to 150": 7, "150 to 200": 6, "200 to 250": 1, "250 to 300": 1, "300 to 350": 3, "over 350": 4}, "percent_of_heat_by_branch": {"1": 25, "2": 28, "3": 29, "4": 2, "5": 1, "6": 2, "7 to 27": 15}, "modes_that_carry_the_most_heat": [{"branch": 3, "at": "q = (1/11, 0, 0)", "equivalent_wavevectors": 6, "frequency_cm-1": 46, "speed_km_per_s": 6.8, "lifetime_ps": 16, "percent_of_heat": 8.8}, {"branch": 2, "at": "q = (1/11, 0, 1/9)", "equivalent_wavevectors": 12, "frequency_cm-1": 31, "speed_km_per_s": 3.2, "lifetime_ps": 20, "percent_of_heat": 4.4}, {"branch": 3, "at": "q = (1/11, 0, 1/9)", "equivalent_wavevectors": 12, "frequency_cm-1": 55, "speed_km_per_s": 6.0, "lifetime_ps": 4.8, "percent_of_heat": 3.8}, {"branch": 1, "at": "q = (1/11, 0, 1/9)", "equivalent_wavevectors": 12, "frequency_cm-1": 29, "speed_km_per_s": 3.6, "lifetime_ps": 12, "percent_of_heat": 3.3}, {"branch": 3, "at": "q = (0, 0, 1/9)", "equivalent_wavevectors": 2, "frequency_cm-1": 33, "speed_km_per_s": 4.7, "lifetime_ps": 28, "percent_of_heat": 2.8}, {"branch": 2, "at": "q = (1/11, 0, 0)", "equivalent_wavevectors": 6, "frequency_cm-1": 26, "speed_km_per_s": 3.8, "lifetime_ps": 10, "percent_of_heat": 1.8}, {"branch": 3, "at": "q = (1/11, 1/11, 0)", "equivalent_wavevectors": 6, "frequency_cm-1": 79, "speed_km_per_s": 6.2, "lifetime_ps": 4.9, "percent_of_heat": 1.7}, {"branch": 2, "at": "q = (1/11, 1/11, 0)", "equivalent_wavevectors": 6, "frequency_cm-1": 41, "speed_km_per_s": 3.5, "lifetime_ps": 13, "percent_of_heat": 1.5}], "heat_capacity_weighted_anharmonic_linewidth_percent_of_frequency": 4.0, "cubic_forces_at_classical_thermal_displacements_percent_of_harmonic": 20, "four_phonon_percent_of_heat_carrying_phonons_scattering": 10, "tunnelling_percent_of_conductivity": 12}, "ground_state": {"method": "r²SCAN", "program": "dft", "energy_above_hull_meV_per_atom": 0, "magnetic_order": "none"}, "notes_on_the_results": {"notes": ["The conductivity would be 10% higher without four-phonon scattering, and 1% higher in the relaxation-time approximation.", "Our own correction for the longest sound waves, which phono3py's mesh samples poorly, gives 10% of the conductivity.", "The grains' walls are taken to scatter every phonon. The conductivity in grains includes 0.37 W/(m K) of tunnelling, which was calculated again with the walls' scattering added to the modes' widths. The values by axis within one grain include tunnelling.", "Tunnelling isn't calculated again for the mean values without four-phonon scattering and with one isotope of each element, but is held at 0.37 W/(m K).", "By the fitted force constants, the lowest optical mode at Γ is 117 cm⁻¹, moving the atoms mostly along c, with 35% of its kinetic energy on Te, 30% on Sr, 24% on Ti and 11% on O; and the lowest mode of the waves that double the cell, at L, is 47 cm⁻¹, moving the atoms mostly perpendicular to c, with 55% of its kinetic energy on Sr, 17% on O, 16% on Te and 12% on Ti. A mode can be low because its atoms are heavy, so these shares needn't show which atom is held most loosely.", "A separate calculation of its harmonic spectrum, by frozen waves, found no imaginary mode at its own wavevectors."]}, "run_times": {"this_property": ["Drawing of randomly displaced supercells: 1 s on 4 vCPUs (AMD EPYC).", "r²SCAN single point, 160 runs: from 7 s (27 atoms, 2×2×2 k-mesh) to 28 s (45 atoms, 9 k-points) on 4 vCPUs (AMD EPYC), summing to 45 min.", "r²SCAN single point, 2 runs (45 atoms, 12 k-points): 10 to 12 s each on 16 vCPUs (AMD EPYC).", "r²SCAN DFPT permittivity and Born charges with their ground state (9 atoms, 81 k-points, further k-points of its own for the field's response): 17 s on 4 vCPUs (AMD EPYC).", "phono3py and FourPhonon, phonon Boltzmann transport with three-phonon scattering and randomly sampled four-phonon processes, after a fit of force constants to given forces (9 atoms, 1,089 three-phonon q-points): 3.6 min on 16 vCPUs (Intel Xeon).", "Together these used 4.1 vCPU-hours."]}}